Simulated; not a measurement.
{"formula": "Cu2MgSiTeSe3", "space_group": "Cm", "property": "point defect", "of": {"defect": "Se on Te's site"}, "method": {"name": "HSE06 supercell at one k-point, with the atoms held where r²SCAN left them after a search in PBEsol, and corrected for its size", "program": "VASP 6.6.1, with our DFT code for the band gap and the permittivities, and pydefect 0.10.1 for the correction"}, "notes": ["Charges from +2 to −2 were calculated, in a supercell of 48 atoms whose images lie 10.7 Å apart. There, at one mean-value k-point, away from Γ, VASP relaxed 17 defect structures with PBEsol, and then, with r²SCAN, the best at each charge that the defect held. A relaxation stops, often at its first step in the second functional, once it is predicted to gain under 4 meV more in the first or 8 meV in the second, and that gain is counted. One that runs out of steps may have up to 50 meV left. The size correction (after Kumagai and Oba) uses a static permittivity of 9.5 to 10.0 by axis.", "An electron that might trap itself beside it wasn't sought. Only the nearest neighbours are listed, so longer bonds may be left out.", "The remaining notes are on the crystal's structure and ground state.", "r²SCAN puts Cu's and Ag's filled d levels too high, so such a compound's gap is typically 0.6 to 1.1 eV too narrow, and can close."], "values": {"host_band_gap_eV": 1.78, "stable_charges": [0], "transition_levels": []}, "structure": {"cell": {"a": 8.221, "b": 8.182, "c": 6.846, "beta": 125.95}, "sites": [["Cu", "4b", 0, 0.2374, 0], ["Mg", "2a", 0.4959, 0, 0.4671], ["Si", "2a", 0.9797, 0, 0.4823], ["Te", "2a", 0.3571, 0, 0.7535], ["Se", "2a", 0.885, 0, 0.7397], ["Se", "4b", 0.3611, 0.2746, 0.2292]], "relaxed_in": "r²SCAN", "starting_structure": "a calculated one from the Open Quantum Materials Database"}, "ground_state": {"method": "r²SCAN", "program": "our DFT code", "energy_above_hull_meV_per_atom": 49, "magnetic_order": "none"}, "notes_on_the_results": {"notes": ["VASP then ran HSE06 on one of the defect's structures and on the perfect cell, with the atoms held. Those are the states that were stable in r²SCAN or might become so, and the hybrid hasn't tested any other charge. The valence-band top is the perfect cell's highest level, moved by r²SCAN's step from its k-point to the true top, and the gap of 1.8 eV is HSE06's by our DFT code. These values leave out spin–orbit coupling, which narrows the ground state's gap by 0.04 eV.", "The defect is neutral at every Fermi level, with no level found in the gap. No positive state was found to be stable in the gap. No negative state was found to be stable in the gap.", "Counting from the valence-band top, the study from r²SCAN's energies, in the same gap, has no level in the gap.", "At a charge of 0, it has 1 Si at 2.32 Å, 2 Cu at 2.44 Å and 1 Mg at 2.62 Å, where Te had 1 Si at 2.51 Å, 2 Cu at 2.55 Å and 1 Mg at 2.79 Å."], "on_the_method": {"known_error": "This sort of defect wasn't checked systematically, but donors' levels deeper than 0.1 eV were 0.3 eV from measured ones on average, and anion vacancies' 0.5 eV."}}, "run_times": {"this_property": ["Our DFT code, r²SCAN single point (8 atoms, 60 k-points): 10 s on 4 vCPUs (AMD EPYC).", "Our DFT code, HSE06 single point with band energies (8 atoms, 75 k-points, bands at 4 k-points): 1.7 min on 16 vCPUs (AMD EPYC).", "Our DFT code, r²SCAN single point with band energies (8 atoms, 5×5×5 k-mesh, bands at 4 k-points): 16 s on 4 vCPUs (AMD EPYC).", "Our DFT code, r²SCAN DFPT Γ-point phonons, permittivity and Born charges with their ground state (8 atoms, 128 k-points, 432-point k-mesh for the density and further k-points of its own for the field's response): 2.3 min on 16 vCPUs (AMD EPYC).", "pydefect, finite-size charge corrections, 14 runs: 2 to 5 s each on 4 vCPUs, summing to 45 s.", "Its runs, timed or not, include those on the perfect crystal, and the semilocal search for the defect's structures."]}}